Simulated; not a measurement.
{"material": "amorphous SiO₂/largely crystalline HfO₂ with an oxide layer of 50% Li and 50% Sr", "family": "dipole layers between amorphous silica and largely crystalline hafnia", "design": {"dopant": "Sr", "codopant": "Li", "share": 50}, "added_cations_1e14_per_cm2": {"Li": 3.63, "Sr": 3.63}, "method": "Learned potentials made this structure. NEP89 quenched the two films, and PET-MAD relaxed them, and then, with every mass set to 25 u, melted the middle of the stack at 5000 K, held it at 3200 K for 4.5 ps, cooled it to 1400 K in 9 ps and then to 100 K, and relaxed it. r²SCAN at 500 eV (PAW, Γ point, dipole correction) then relaxed it for up to 12 steps, towards 0.12 eV/Å. Atoms tagged 0 stayed where the potentials put them, and those tagged 2 moved as one body. The undoped stacks' and crystalline oxides' values were calculated beforehand in the DFT code, with the same PAW files. A threshold shift is the vacuum step of a blank, which is the same stack with a layer of HfO₂, less this stack's.", "check_against_measurements": "This method missed its check: for six elements, differences between mean shifts were 0.32 V off, where 0.25 was allowed and predicting no change gives 0.44. That supports a large change's direction, and not its size. The other quantities are unchecked. No measured shift was compared for Li. Measured with Sr alone, in other stacks: the most negative of five caps of unknown dose (Kirsch et al., Applied Physics Letters, 2008), whose shifts were 0.25 to 0.6 V in size (Sivasubramani et al., VLSI Symposium 2007).", "limits": "There is no silicon channel, gate metal or fixed charge, and the layer was put at the interface by hand. The potentials have no explicit long-range electrostatics. PET-MAD's energies favour large dipoles more than r²SCAN's do, so it probably exaggerates differences between layers. The slab's free faces can set its gap. The melt's height is fixed by an assumed volume for each oxide, which the added thickness mostly repeats.", "note": "This is one small glass. Its step scatters from glass to glass by 0.6 to 1.2 V, depending on the layer, so only the mean of many is a prediction. A state's shares are as the DFT code divides it among the atoms, and another division would give other shares.", "zero_of_the_shifts": "The blank only adds HfO₂ to HfO₂, which should shift nothing, yet its vacuum step lies 0.26 ± 0.05 V from that of the stack with no layer, for an unknown cause. So the zero of these shifts is unsure by about that much, and those from the blank were mostly more negative than the measured ones.", "threshold_shift_of_all_cells_V": {"mean": -0.884, "standard_error": 0.082, "cells": 128, "mean_from_the_stack_with_no_layer": -0.619}, "r2SCAN": {"vacuum_step_hafnia_less_silica_eV": -0.193, "slab_gap_eV": 3.776, "highest_filled_state_shares": {"O": 0.95, "Si": 0.0, "Hf": 0.05, "Sr": 0.0, "Li": 0.0}, "lowest_empty_state_shares": {"O": 0.59, "Si": 0.18, "Hf": 0.11, "Sr": 0.1, "Li": 0.03}, "threshold_shift_V": -0.783, "largest_force_left_eV_per_angstrom": 0.031, "dopants": {"Li": {"effective_coordination_number": 2.95, "oxygen_bond_angstrom": 1.951, "share_of_its_oxygens_on_Si": 0.54, "share_of_its_oxygens_on_Hf": 0.62}, "Sr": {"effective_coordination_number": 4.75, "oxygen_bond_angstrom": 2.495, "share_of_its_oxygens_on_Si": 0.65, "share_of_its_oxygens_on_Hf": 0.47}}, "Si_O_Si_bridges": 41, "oxygens_on_one_Si": 14, "O_O_bonds": 0}, "structure_from_the_learned_potentials": {"cell_angstrom": [10.5, 10.5, 28.0], "elements": "O O O O O O Si O Si Si Si O O O O O Si Si Si O O O O O O Si Si Si O O O Si O O O O Si O O O O Si O O O O Si Si O O Si Si O O Si O O O O O Si Si Si Si O O O Si O O O Si O O Hf O O Hf O Hf O O O Hf O Hf O O O O Hf O Hf Hf Hf Hf O O O O O O Hf O O O Hf O Hf O O O O Hf O O Hf Hf O O O Hf O O Hf O Hf O O O Hf Hf O O O Hf Hf O O O O Hf O O Sr Li O Sr O O O Sr Li Li O Sr Li O", "tags": "10111001101101000101001001100010000101111001000010001111001111100101010121112212222122111221211121121122211112112222121221122112211122122111222111111111111111", "positions_angstrom": [[7.31, 2.304, 9.692], [5.072, 6.774, 6.318], [5.064, 6.771, 9.868], [7.776, 4.156, 11.379], [0.731, 6.807, 9.766], [7.881, 7.636, 5.98], [1.552, 8.604, 6.323], [1.585, 7.059, 12.115], [4.325, 5.361, 9.611], [4.148, 9.952, 6.156], [1.208, 8.773, 15.334], [5.408, 4.168, 9.947], [2.979, 3.093, 6.225], [3.466, 5.457, 13.31], [3.766, 5.393, 8.047], [9.77, 1.144, 8.412], [4.413, 2.364, 6.456], [0.185, 7.158, 11.261], [8.202, 1.289, 8.816], [3.103, 5.303, 10.664], [1.189, 4.68, 7.807], [5.832, 3.13, 6.148], [1.198, 4.432, 12.274], [2.469, 7.542, 7.188], [9.342, 5.638, 5.259], [9.029, 7.008, 15.241], [3.514, 4.383, 14.584], [9.357, 4.074, 5.706], [6.7, 7.83, 8.172], [0.802, 9.751, 7.186], [9.424, 6.197, 11.678], [0.252, 5.694, 8.668], [4.373, 0.968, 5.608], [9.897, 6.681, 7.667], [2.63, 5.498, 5.724], [7.646, 6.109, 9.722], [3.447, 0.871, 8.61], [10.114, 8.314, 15.234], [0.55, 9.946, 9.816], [4.868, 4.699, 15.462], [7.754, 7.273, 14.351], [7.42, 2.819, 6.428], [1.883, 1.278, 8.426], [3.436, 6.54, 17.207], [0.444, 3.66, 5.618], [4.423, 2.023, 8.045], [1.805, 4.212, 6.35], [0.62, 0.262, 8.426], [6.864, 8.316, 10.94], [3.784, 10.035, 7.748], [9.432, 7.019, 6.127], [6.34, 7.835, 6.594], [3.224, 2.896, 14.064], [9.802, 4.692, 9.558], [6.584, 7.331, 9.724], [9.803, 5.606, 14.992], [8.34, 2.939, 5.02], [7.462, 1.465, 7.361], [4.287, 0.028, 13.031], [3.713, 0.488, 10.15], [2.344, 5.491, 12.107], [8.67, 5.234, 10.577], [2.13, 6.273, 16.288], [3.541, 6.37, 6.773], [8.438, 3.956, 7.104], [8.385, 0.063, 10.059], [2.795, 9.296, 5.45], [6.513, 3.279, 10.776], [5.598, 9.187, 6.03], [10.335, 0.681, 12.002], [0.24, 7.899, 5.584], [9.805, 10.171, 10.898], [7.728, 3.081, 20.962], [1.2, 1.06, 18.445], [4.056, 10.234, 14.945], [6.266, 4.824, 19.213], [7.727, 10.082, 20.962], [3.889, 1.327, 21.459], [2.051, 7.403, 15.132], [1.224, 6.576, 22.554], [7.771, 1.329, 22.919], [10.256, 6.578, 21.16], [10.255, 3.078, 21.162], [7.46, 3.105, 18.817], [2.518, 4.827, 22.93], [1.224, 3.076, 22.555], [3.578, 1.214, 19.343], [5.28, 1.099, 15.669], [1.302, 9.171, 16.905], [7.771, 4.829, 22.917], [6.478, 3.076, 22.549], [4.853, 8.505, 15.419], [9.141, 4.827, 21.446], [2.271, 2.893, 18.863], [4.775, 4.802, 17.711], [7.744, 10.385, 18.806], [0.078, 1.327, 22.975], [9.037, 1.55, 19.36], [9.404, 10.08, 17.54], [5.332, 1.326, 22.98], [3.489, 2.863, 17.344], [6.35, 1.368, 19.243], [1.224, 10.076, 22.555], [0.077, 4.828, 22.976], [2.478, 6.58, 20.973], [3.447, 4.666, 19.23], [9.928, 4.667, 16.79], [8.964, 4.872, 19.308], [4.935, 1.298, 17.718], [10.254, 10.076, 21.163], [2.219, 4.82, 15.579], [10.009, 2.812, 15.801], [5.002, 10.077, 21.167], [6.478, 6.576, 22.548], [2.519, 1.33, 22.931], [5.331, 8.326, 22.98], [4.776, 8.296, 17.453], [9.141, 1.327, 21.447], [0.957, 8.442, 19.288], [2.476, 3.081, 20.971], [7.729, 6.58, 20.962], [7.638, 6.28, 18.782], [8.782, 6.902, 16.945], [2.519, 8.329, 22.928], [3.89, 8.326, 21.457], [8.562, 8.249, 19.211], [10.18, 8.253, 17.836], [5.331, 4.826, 22.98], [7.77, 8.328, 22.916], [5.873, 3.114, 17.477], [2.301, 9.907, 18.828], [9.984, 1.598, 17.466], [0.077, 8.325, 22.977], [5.002, 3.076, 21.167], [7.95, 1.634, 17.235], [6.478, 10.075, 22.549], [9.142, 8.326, 21.446], [3.758, 8.431, 19.232], [5.981, 6.674, 17.561], [6.164, 9.674, 17.858], [5.003, 6.576, 21.165], [3.889, 4.826, 21.458], [2.476, 10.083, 20.972], [0.479, 3.457, 18.088], [0.712, 2.658, 13.592], [7.968, 7.633, 12.435], [8.02, 4.381, 17.112], [2.249, 9.887, 11.854], [3.62, 10.163, 17.163], [5.912, 2.392, 11.945], [1.906, 9.922, 14.441], [6.919, 2.947, 15.336], [4.369, 2.036, 12.891], [2.281, 6.787, 19.158], [9.935, 8.614, 11.518], [5.874, 0.023, 11.144], [5.975, 6.978, 14.95], [0.83, 6.312, 17.291]]}, "structure_after_r2SCAN": {"cell_angstrom": [10.5, 10.5, 28.0], "elements": "O O O O O O Si O Si Si Si O O O O O Si Si Si O O O O O O Si Si Si O O O Si O O O O Si O O O O Si O O O O Si Si O O Si Si O O Si O O O O O Si Si Si Si O O O Si O O O Si O O Hf O O Hf O Hf O O O Hf O Hf O O O O Hf O Hf Hf Hf Hf O O O O O O Hf O O O Hf O Hf O O O O Hf O O Hf Hf O O O Hf O O Hf O Hf O O O Hf Hf O O O Hf Hf O O O O Hf O O Sr Li O Sr O O O Sr Li Li O Sr Li O", "tags": "10111001101101000101001001100010000101111001000010001111001111100101010121112212222122111221211121121122211112112222121221122112211122122111222111111111111111", "positions_angstrom": [[7.294, 2.295, 9.685], [5.072, 6.774, 6.318], [5.037, 6.76, 9.867], [7.756, 4.128, 11.358], [0.694, 6.826, 9.744], [7.881, 7.636, 5.98], [1.552, 8.604, 6.323], [1.515, 7.028, 12.068], [4.301, 5.348, 9.608], [4.148, 9.952, 6.156], [1.026, 8.629, 15.05], [5.365, 4.147, 9.966], [2.979, 3.093, 6.225], [3.354, 5.337, 13.149], [3.766, 5.393, 8.047], [9.77, 1.144, 8.412], [4.413, 2.364, 6.456], [0.115, 7.144, 11.235], [8.202, 1.289, 8.816], [3.013, 5.309, 10.557], [1.189, 4.68, 7.807], [5.832, 3.13, 6.148], [1.034, 4.426, 12.054], [2.469, 7.542, 7.188], [9.342, 5.638, 5.259], [8.855, 6.879, 14.971], [3.34, 4.217, 14.379], [9.357, 4.074, 5.706], [6.7, 7.83, 8.172], [0.802, 9.751, 7.186], [9.336, 6.211, 11.62], [0.252, 5.694, 8.668], [4.373, 0.968, 5.608], [9.897, 6.681, 7.667], [2.63, 5.498, 5.724], [7.584, 6.042, 9.668], [3.447, 0.871, 8.61], [9.935, 8.182, 14.902], [0.519, 9.925, 9.794], [4.689, 4.52, 15.24], [7.562, 7.175, 14.115], [7.42, 2.819, 6.428], [1.883, 1.278, 8.426], [3.239, 6.401, 16.922], [0.444, 3.66, 5.618], [4.423, 2.023, 8.045], [1.805, 4.212, 6.35], [0.62, 0.262, 8.426], [6.865, 8.289, 10.896], [3.784, 10.035, 7.748], [9.432, 7.019, 6.127], [6.34, 7.835, 6.594], [3.032, 2.758, 13.796], [9.78, 4.686, 9.526], [6.563, 7.295, 9.702], [9.608, 5.472, 14.705], [8.34, 2.939, 5.02], [7.462, 1.465, 7.361], [4.202, -0.086, 12.834], [3.721, 0.49, 10.134], [2.22, 5.443, 11.985], [8.632, 5.206, 10.538], [1.929, 6.129, 16.019], [3.541, 6.37, 6.773], [8.438, 3.956, 7.104], [8.335, 0.011, 9.968], [2.795, 9.296, 5.45], [6.484, 3.255, 10.774], [5.598, 9.187, 6.03], [10.171, 0.7, 11.93], [0.24, 7.899, 5.584], [9.739, 10.145, 10.846], [7.501, 2.955, 20.658], [0.996, 0.925, 18.136], [3.881, 10.112, 14.737], [6.059, 4.694, 18.926], [7.5, 9.956, 20.659], [3.662, 1.202, 21.156], [1.856, 7.252, 14.86], [0.996, 6.45, 22.251], [7.544, 1.204, 22.616], [10.028, 6.452, 20.857], [10.028, 2.952, 20.859], [7.254, 2.972, 18.529], [2.291, 4.701, 22.627], [0.997, 2.95, 22.251], [3.364, 1.09, 19.046], [5.12, 0.965, 15.418], [1.105, 9.038, 16.615], [7.544, 4.703, 22.614], [6.251, 2.95, 22.246], [4.668, 8.374, 15.143], [8.914, 4.702, 21.143], [2.058, 2.76, 18.562], [4.58, 4.659, 17.441], [7.544, 10.245, 18.5], [-0.15, 1.201, 22.672], [8.838, 1.422, 19.053], [9.205, 9.94, 17.23], [5.104, 1.2, 22.677], [3.281, 2.729, 17.048], [6.154, 1.227, 18.958], [0.997, 9.95, 22.252], [-0.15, 4.702, 22.673], [2.25, 6.454, 20.67], [3.222, 4.533, 18.929], [9.707, 4.536, 16.522], [8.757, 4.753, 18.992], [4.74, 1.174, 17.453], [10.027, 9.951, 20.86], [2.02, 4.664, 15.324], [9.763, 2.692, 15.509], [4.775, 9.951, 20.864], [6.251, 6.45, 22.245], [2.291, 1.204, 22.628], [5.104, 8.2, 22.676], [4.582, 8.157, 17.175], [8.914, 1.201, 21.144], [0.753, 8.312, 19.004], [2.249, 2.956, 20.668], [7.502, 6.455, 20.658], [7.422, 6.152, 18.491], [8.596, 6.774, 16.652], [2.292, 8.203, 22.625], [3.663, 8.201, 21.154], [8.359, 8.124, 18.914], [9.984, 8.12, 17.562], [5.104, 4.701, 22.676], [7.543, 8.202, 22.613], [5.674, 2.968, 17.204], [2.092, 9.779, 18.538], [9.778, 1.453, 17.168], [-0.15, 8.2, 22.673], [4.775, 2.951, 20.864], [7.746, 1.481, 16.946], [6.251, 9.95, 22.246], [8.915, 8.201, 21.143], [3.546, 8.302, 18.932], [5.789, 6.547, 17.261], [5.962, 9.534, 17.569], [4.775, 6.45, 20.862], [3.662, 4.7, 21.155], [2.249, 9.957, 20.669], [0.276, 3.32, 17.775], [0.527, 2.611, 13.377], [7.905, 7.605, 12.327], [7.798, 4.258, 16.823], [2.258, 9.688, 11.691], [3.419, 10.032, 16.878], [5.894, 2.358, 11.943], [1.754, 9.772, 14.17], [6.755, 2.786, 15.052], [4.207, 1.909, 12.659], [2.091, 6.66, 18.858], [9.882, 8.604, 11.473], [5.886, -0.015, 11.128], [5.801, 6.875, 14.715], [0.624, 6.18, 17.004]]}, "run_times": ["melt and quench of 2 cells with the learned potential PET-MAD, 64 runs (158 atoms): 2,682 to 5,552 s each on 4 vCPUs (AMD EPYC, Intel Xeon).", "r²SCAN relaxation, 128 runs (158 atoms): 75 to 1,528 s each on 16 vCPUs (AMD EPYC, Intel Xeon).", "HSE06 single point, 4 runs (158 atoms): 374 to 922 s each on 16 vCPUs (AMD EPYC, Intel Xeon)."]}